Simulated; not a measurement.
{"formula": "Hf2Ni2Si3", "space_group": "Cmcm", "property": "relaxed structure and formation energy", "method": {"name": "r²SCAN", "program": "dft", "known_error": "On alloys and other crystals with few anions or none in our tests, it missed measured formation enthalpies by 0.05 eV per atom and volumes by 1.5% on average. Its competing phases and elements may have used any of our builds. Put on one zero, their energies agreed within 0.13 meV per atom in nine of ten, but about one magnetic run in fifty ended in another state."}, "notes": ["A learned potential took the relaxation's first steps, and DFT finished it. No distortion of lower symmetry was looked for, except any that an order of spins or orbitals brings, so the crystal may be unstable against one.", "The values with spin–orbit coupling rest on a further run, with no atom moved. All the others leave it out.", "The hull is built from a list of measured and predicted phases of these elements, in the same method. Most of those were relaxed by a learned potential and then loosely by DFT, which in a few left the potential's cell as it was.", "In our tests the cohesive energies of 22 transition metals missed by 0.4 eV per atom on average, and a compound carries its elements' errors in proportion.", "The states at the Fermi level are averaged over about 0.1 eV.", "A label such as Hf1 counts that element's sites, in the structure's order.", "The formation energy is relative to hcp Hf, ferromagnetic fcc Ni and diamond Si.", "Our list of phases has no other structure of this formula, so none was compared."], "structure": {"cell": {"a": 3.826, "b": 16.439, "c": 6.373}, "sites": [["Hf", "4c", 0, 0.0513, 0.25], ["Hf", "4c", 0, 0.8447, 0.25], ["Ni", "8f", 0, 0.3065, 0.5531], ["Si", "4c", 0, 0.2217, 0.25], ["Si", "8f", 0, 0.4346, 0.0623]], "relaxed_in": "r²SCAN", "before_relaxation": {"source": "a calculated one from the Alexandria database", "space_group": "Cmcm", "cell": {"a": 3.847, "b": 16.553, "c": 6.421}, "sites": [["Hf", "4c", 0, 0.0513, 0.25], ["Hf", "4c", 0, 0.8451, 0.25], ["Ni", "8f", 0, 0.3067, 0.5532], ["Si", "4c", 0, 0.2219, 0.25], ["Si", "8f", 0, 0.4349, 0.0624]]}}, "values": {"formation_energy_eV_per_atom": -0.759, "energy_above_hull_meV_per_atom": 52, "cohesive_energy_eV_per_atom": 5.91, "band_gap_eV": 0.0, "states_at_fermi_level_per_eV_per_atom": 0.36, "unenhanced_sommerfeld_coefficient_mJ_per_K2_per_mol_of_atoms": 0.84, "density_g_per_cm3": 9.26, "volume_Å3_per_atom": 14.32, "magnetic_order": "none", "formation_energy_with_spin_orbit_eV_per_atom": -0.758, "band_gap_with_spin_orbit_eV": 0.0, "states_at_fermi_level_with_spin_orbit_per_eV_per_atom": 0.36, "dimensions_of_bonding": 3, "is_polar": false, "nearest_neighbours_Å": {"Ni–Si": 2.23, "Hf–Si": 2.7}, "neighbours": {"Hf1": "9 Si (4 at 2.77, 1 at 2.80 and 4 at 2.96 Å), 4 Ni at 3.27 Å and 5 Hf (1 at 3.40, 2 at 3.60 and 2 at 3.62 Å)", "Hf2": "6 Si (4 at 2.70 and 2 at 2.78 Å), 6 Ni (2 at 2.78 and 4 at 2.79 Å) and 3 Hf (1 at 3.40 and 2 at 3.62 Å) [2 more Si at 3.37 Å]", "Ni": "4 Si (1 at 2.23, 2 at 2.33 and 1 at 2.38 Å), 3 Ni (1 at 2.51 and 2 at 2.75 Å) and 5 Hf (1 at 2.78, 2 at 2.79 and 2 at 3.27 Å)", "Si1": "6 Ni (4 at 2.33 and 2 at 2.38 Å) and 3 Hf (2 at 2.78 and 1 at 2.80 Å)", "Si2": "1 Ni at 2.23 Å, 2 Si at 2.29 and 2.39 Å and 6 Hf (2 at 2.70, 2 at 2.77 and 2 at 2.96 Å)"}, "lowest_mixture_of_other_formulas": [{"formula": "Hf2Ni3Si4", "space_group": "Cmce", "share_of_atoms": 0.514, "formation_energy_eV_per_atom": -0.758, "structure_is_from": "the Materials Project"}, {"formula": "Hf3Ni4Si4", "space_group": "Immm", "share_of_atoms": 0.314, "formation_energy_eV_per_atom": -0.873, "structure_is_by_analogy": true}, {"formula": "HfSi", "space_group": "Pnma", "share_of_atoms": 0.171, "formation_energy_eV_per_atom": -0.857, "structure_is_from": "the Materials Project"}], "energy_above_that_mixture_meV_per_atom": 52}, "notes_on_the_results": {"notes": ["The relaxed crystal is itself among the listed phases, one from Alexandria.", "No lower state came from starting with parallel or opposed spins."]}, "run_times": {"relaxation_and_ground_state": ["The learned potential PET-OMat, first guess at the structure, which DFT may not use (14 atoms): 10 s on 4 vCPUs (AMD EPYC).", "r²SCAN single point, 11 runs (14 atoms): from 10 s (200 k-points, light settings) to 77 s (162 k-points, spin-polarised, light settings) on 4 vCPUs, summing to 4.8 min.", "r²SCAN single point, 2 runs (28 atoms, spin-polarised, light settings): 40 s (100 k-points) and 46 s (96 k-points) on 16 vCPUs (Intel Xeon).", "r²SCAN relaxation (14 atoms, 200 k-points, 5 steps): 19 s on 4 vCPUs (AMD EPYC 9R45).", "r²SCAN single point with band energies (14 atoms, 240 k-points, bands at 228 k-points): 1.8 min on 4 vCPUs (Intel Xeon Platinum 8259CL).", "r²SCAN single point with density of states (14 atoms, 135 k-points, 1,080-point k-mesh for the density of states): 39 s on 4 vCPUs (Intel Xeon 6975P-C).", "r²SCAN+SOC single point with density of states (14 atoms, 135 k-points, 1,080-point k-mesh for the density of states): 4 s on one H100 GPU.", "Together these used 54 vCPU-minutes and 4 s of an H100."]}}